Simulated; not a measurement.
{"series": "A molecule breaks one of a surface atom's bonds (the etchant: HF; the proton's relay: a group of the surface; the surface: β-Si₃N₄(0001) with 6.0 OH and 6.0 NH per nm²; the site: 1; the bond: to *N (a back bond); the atom's bonds to the solid: 3)", "what_changes": "the atom's end groups", "about": "These values are gathered from the members' own records, and the series may have further members that aren't given here. A pair of members is compared in the methods that have both. The methods disagree on it if two put it in opposite orders, each by more than any stated margin, and it's otherwise too close to tell if one is within that margin. Signs are counted likewise. A percentage is null where the mean size is within the margin. Agreement between methods doesn't show that they're right.", "quantities": [{"quantity": "the barrier from the lowest earlier minimum on the surface to the saddle, in eV"}, {"quantity": "the largest rise on the whole way from the reactants to the products, any desorption included, in eV"}, {"quantity": "the saddle's energy from the gas, in eV"}, {"quantity": "the adsorption energy, in eV", "methods_and_checks": ["Plane-wave PAW DFT on slabs in VASP 6.6.1, with no zero-point terms. A learned potential proposed the structures, r²SCAN+rVV10 converged them, and any other method is a single point on those. Where 17 saddles from the same search were set against experiments, mostly for small molecules on silicon and metals, r²SCAN+rVV10's energy from the gas was off by 0.38 eV on average (70% of their mean size), and too low in 16. Against seven measured activation energies of eliminations from silanes, halodisilanes and germanes in the gas, r²SCAN+rVV10 with zero-point terms was off by 0.18 eV on average (8%), and missed our mark on the changes between like reactions (0.28 eV off, or about 100% of their mean size). On those molecules ωB97M-V (7%) and CCSD(T) (5%) met our marks. The highest step of one atom's removal didn't predict the measured activation energies of eight whole etches of Si and SiO₂, and missed our mark. Three of those, all by halogens or their atoms, had a stage for which no path to a stable product was found, and the other five were off by 0.8 eV on average (about 80%). These checks, and any counts of repeated searches, are from calculations in our DFT code, another code. The quickest 26 of 28 steps that were searched afresh in both codes had the same sort of outcome, though in one a search found only a part of the path. Their r²SCAN+rVV10 barriers and other energies differed by a mean 0.018 eV (under 2%), and by at most 0.05 eV but for two reaction energies (0.13 and 0.28 eV), whose searches probably found different products. The other 2 weren't compared. RPBE has no dispersion term, so can put a state that dispersion binds, as it does a large adsorbed molecule, far too high. The methods' agreement is therefore also counted without it. A value “on a cluster” is a hybrid's on the slab, corrected to the named method on a cluster that is cut from it, and so isn't independent of that hybrid's."], "agreement": {"margin": 0.03, "all methods but CCSD(T) on a cluster and RPBE and ωB97M-V on a cluster": {"on_each_pair's_order": {"agree": 1, "disagree": 0}}, "all methods": {"on_each_pair's_order": {"agree": 0, "disagree": 0, "too_close_to_tell": 1}}, "HSE06-D3(BJ) against r²SCAN+rVV10": {"on_each_pair's_order": {"agree": 1, "disagree": 0}, "mean_difference": 0.07, "mean_absolute_difference_as_percent_of_the_mean_size": 11.5}, "rev-vdW-DF2 against r²SCAN+rVV10": {"on_each_pair's_order": {"agree": 1, "disagree": 0}, "mean_difference": 0.05, "mean_absolute_difference_as_percent_of_the_mean_size": 8.2}, "CCSD(T) on a cluster against r²SCAN+rVV10": {"on_each_pair's_order": {"agree": 1, "disagree": 0}, "mean_difference": 0.125, "mean_absolute_difference_as_percent_of_the_mean_size": 20.5}, "RPBE against r²SCAN+rVV10": {"on_each_pair's_order": {"agree": 0, "disagree": 0, "too_close_to_tell": 1}, "mean_difference": 0.325, "mean_absolute_difference_as_percent_of_the_mean_size": 53.3}, "ωB97M-V on a cluster against r²SCAN+rVV10": {"on_each_pair's_order": {"agree": 1, "disagree": 0}, "mean_difference": 0.09, "mean_absolute_difference_as_percent_of_the_mean_size": 14.8}}}, {"quantity": "the reaction energy, in eV", "methods_and_checks": ["Plane-wave PAW DFT on slabs in VASP 6.6.1, with no zero-point terms. A learned potential proposed the structures, r²SCAN+rVV10 converged them, and any other method is a single point on those. Where 17 saddles from the same search were set against experiments, mostly for small molecules on silicon and metals, r²SCAN+rVV10's energy from the gas was off by 0.38 eV on average (70% of their mean size), and too low in 16. Against seven measured activation energies of eliminations from silanes, halodisilanes and germanes in the gas, r²SCAN+rVV10 with zero-point terms was off by 0.18 eV on average (8%), and missed our mark on the changes between like reactions (0.28 eV off, or about 100% of their mean size). On those molecules ωB97M-V (7%) and CCSD(T) (5%) met our marks. The highest step of one atom's removal didn't predict the measured activation energies of eight whole etches of Si and SiO₂, and missed our mark. Three of those, all by halogens or their atoms, had a stage for which no path to a stable product was found, and the other five were off by 0.8 eV on average (about 80%). These checks, and any counts of repeated searches, are from calculations in our DFT code, another code. The quickest 26 of 28 steps that were searched afresh in both codes had the same sort of outcome, though in one a search found only a part of the path. Their r²SCAN+rVV10 barriers and other energies differed by a mean 0.018 eV (under 2%), and by at most 0.05 eV but for two reaction energies (0.13 and 0.28 eV), whose searches probably found different products. The other 2 weren't compared. RPBE has no dispersion term, so can put a state that dispersion binds, as it does a large adsorbed molecule, far too high. The methods' agreement is therefore also counted without it. A value “on a cluster” is a hybrid's on the slab, corrected to the named method on a cluster that is cut from it, and so isn't independent of that hybrid's."], "agreement": {"margin": 0.03, "all methods but RPBE": {"on_each_pair's_order": {"agree": 1, "disagree": 0}}, "all methods": {"on_each_pair's_order": {"agree": 1, "disagree": 0}}, "HSE06-D3(BJ) against r²SCAN+rVV10": {"on_each_pair's_order": {"agree": 1, "disagree": 0}, "mean_difference": 0.185, "mean_absolute_difference_as_percent_of_the_mean_size": 58.7}, "rev-vdW-DF2 against r²SCAN+rVV10": {"on_each_pair's_order": {"agree": 1, "disagree": 0}, "mean_difference": 0.145, "mean_absolute_difference_as_percent_of_the_mean_size": 46.0}, "RPBE against r²SCAN+rVV10": {"on_each_pair's_order": {"agree": 1, "disagree": 0}, "mean_difference": 0.38, "mean_absolute_difference_as_percent_of_the_mean_size": 120.6}}}]}